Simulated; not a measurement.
{"formula": "Tl3Pm2ErTe6", "space_group": "C2/m", "property": "effective masses", "method": {"name": "r²SCAN+rVV10 without spin–orbit coupling or phonons, as the bare bands' conductivity masses, averaged over each edge's carriers at 300 K", "program": "Our DFT code and BoltzTraP2 26.3.1", "known_error": "We have no test with 4f electrons in the core, and in our tests against HSE06 with spin–orbit coupling, r²SCAN's mean masses were 8% off for the electrons of 12 semiconductors and 13% off for the holes of nine, which were mostly too light."}, "notes": ["A carrier's mass is the harmonic mean over directions.", "The distance to the next band is the least at one k-point, among the states within 0.1 eV of the edge.", "Spin–orbit coupling on its heavy atoms can change the masses markedly.", "Real 4f levels, which are left out, can lie within the gap, and then take the place of a band edge.", "Coordinates of k are in the reciprocal axes of the conventional cell.", "The remaining notes are on the crystal's structure and ground state.", "Pm and Er are calculated as trivalent, with their 4f electrons held in the core, so those moments and levels are left out. Their PAW files are pslibrary's, regenerated with an added f projector that was set by agreement with VASP.", "Without spin–orbit coupling, a narrow gap in r²SCAN+rVV10 of a compound of Sb, Te, Hg or Tl can be too wide as well as too narrow.", "With spin–orbit coupling a gap in r²SCAN+rVV10 is usually too narrow, so it needn't be nearer the real one than the gap without.", "The ground state's values with spin–orbit coupling are our DFT code's without it, plus the changes that VASP finds in r²SCAN, since our DFT code can't add it with our PAW files that hold 4f electrons in the core."], "caution": "The crystal's structure or ground state is in some doubt; see the notes after the results.", "values": {"electron_mass_mₑ": 0.62, "electron_masses_by_direction_mₑ": {"along a": 0.41, "along b": 0.46, "normal to the ab plane": 4.1}, "electron_density_of_states_mass_mₑ": 2.6, "effective_density_of_conduction_states_at_300_K_per_cm3": 1.1e+20, "conduction_bottom_at": "zone-boundary point k = (0.5, 0.5, −0.5)", "distance_to_the_next_conduction_band_eV": 0.16, "hole_mass_mₑ": 0.22, "hole_masses_by_direction_mₑ": {"normal to the ab plane": 0.17, "along b": 0.26, "along a": 0.26}, "hole_density_of_states_mass_mₑ": 0.22, "effective_density_of_valence_states_at_300_K_per_cm3": 2.5e+18, "valence_top_at": "zone-boundary point k = (0, 0, 0.5)", "distance_to_the_next_valence_band_eV": 0.9}, "structure": {"cell": {"a": 7.723, "b": 13.374, "c": 8.481, "beta": 107.66}, "sites": [["Tl", "2a", 0, 0, 0], ["Tl", "4g", 0, 0.3304, 0], ["Pm", "4h", 0, 0.1662, 0.5], ["Er", "2d", 0, 0.5, 0.5], ["Te", "4i", 0.2487, 0, 0.7207], ["Te", "8j", 0.235, 0.3375, 0.7179]], "relaxed_in": "r²SCAN+rVV10", "starting_structure": "a calculated one from the Alexandria database"}, "ground_state": {"method": "r²SCAN+rVV10", "program": "our DFT code", "energy_above_hull_meV_per_atom": 2, "magnetic_order_without_4f_moments": "none"}, "notes_on_the_results": {"notes": ["The remaining notes are on the crystal's structure and ground state.", "The ground state's band edges weren't searched for again with spin–orbit coupling, so its gap with that may be too wide."]}, "run_times": {"this_property": ["Our DFT code, r²SCAN+rVV10 single point with band energies, 6 runs (12 atoms, 63 k-points): from 11 s (bands at 46 k-points) to 58 s (bands at 320 k-points) on 16 vCPUs (Intel Xeon), summing to 3.8 min.", "BoltzTraP2, band interpolation and Boltzmann transport (12 atoms, 4 bands, 721 irreducible k-points): 26 s on 4 vCPUs (AMD EPYC).", "Together these used 62 vCPU-minutes."]}}